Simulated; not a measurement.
{"title": "Diffusion of Sn through NiSi₂, by Si vacancies", "series": ["Guests in NiSi₂, on the Si site", "Sn in silicides, on a non-metal's site"], "method": "Plane-wave PAW DFT in our DFT code, in a neutral periodic cell of the ideal crystal, of fixed size, at 0 K, with no zero-point energy or spin–orbit coupling. The learned potential PET-MAD-S 1.6 proposed starting structures, and gives none of the values. r²SCAN relaxed them with quicker settings: a 2×2×2 k-mesh, a smearing of 0.2 eV, coarser grids, larger cores for a host's late metals, and plane waves that fade out around 390 eV. r²SCAN's energies are single points at those structures, on a 5×5×5 mesh (interpolated from a coarser one) with that cutoff at 510 eV and a search for lower electronic and magnetic states, and are extrapolated from a smearing of 0.1 eV to none. PBEsol, RPBE and optB86b-vdW gave single points on the coarse mesh, with spin only where r²SCAN has moments and with those structures stretched to each one's own lattice, and take r²SCAN's correction for the mesh.", "search": "The potential found 9 forms and tried 50 paths between them. r²SCAN then made 10 relaxations, screened the saddles that could matter by single points, and made 2 climbing-image elastic bands, from bent starts. No saddle's vibrations were calculated. The search allows one vacancy, within 4.9 Å of the guest, and at most one host atom on a wrong site, so it leaves out clusters of vacancies. This is diffusion through the perfect lattice, while in a real film grain boundaries are often much faster.", "definitions": "The migration barrier is the highest saddle of the lowest path found on which the guest can travel without end, over the defect's lowest form. The pair has to travel as a whole, so the vacancy must also get round the guest, or leave it and come back. A binding energy is positive where the two attract. The activation energies are the highest saddle over the lone guest on its site, with and without the cost of making the vacancy, and hold at low temperature while few guests are paired. But where a vacancy costs less than the binding energy, most guests on these sites are paired in equilibrium, so the one with equilibrium vacancies counts from the pair, and equals the migration barrier. Clusters aren't allowed for. A guest that prefers another sort of site has to pay that difference too. A removed host atom goes to a reservoir at either of two limits. Each is where the host meets that pure element (face-centred cubic Ni; diamond-cubic Si) or, if that comes first, where the other element's vacancies cost nothing. Each method has its own limits, which are named as in r²SCAN. These are outer bounds, which ignore antisites, the host's other compounds and any that the guest would form. A relaxation volume is by how much the defect would swell a free crystal, and directions are on the conventional cell's three axes.", "known_errors": "Against measurements, the main method's activation energies with equilibrium vacancies, taken at a pure element's chemical potential or midway between the two and not at these records' narrower limits, were 51% off on average (2.25 eV, and at worst 101% too high, for Mo in MoSi₂) for 10 cases in TiC, ZrC, NbC, NiAl, MoSi₂, TiSi₂, CoSi₂ and TiN, and 9 were too high. That misses our mark for the values. The other functionals erred alike. The cell's size and the search's limits explain a part. The rest, which wasn't tested, is probably that real samples are off stoichiometry, and diffuse by clusters of defects or along boundaries. So diffusion in a real film may be many decades faster. The barrier wasn't checked apart from the other terms. In tests, a final mesh 1.6 times as dense moved 9 barriers by 0.01 eV on average (0.4% of their size, and 0.03 eV at most), and 21 vacancies' formation energies by 0.03 eV on average (1.4% of their size, and 0.13 eV at most). Cells of twice the size moved 14 barriers by 0.09 eV on average (3.0% of their size, and 0.39 eV at most), and 12 vacancies' formation energies by 0.07 eV on average (2.3% of their size, and 0.29 eV at most). VASP in our DFT code's place moved 7 barriers by 0.01 eV on average (0.3% of their size, and 0.02 eV at most), and 4 vacancies' formation energies by 0.01 eV on average (0.3% of their size, and 0.02 eV at most). The search can miss a lower path or form. Of 53 routes that a test searched again, twice as hard and with other potentials, 4 ended with a saddle or a resting form over 0.1 eV lower, and 2 with one that much higher, by up to 23% of the barrier. Binding energies are less sure in proportion. The denser mesh moved 7 of them by 0.03 eV on average (9% of their size, and 0.06 eV at most), and the larger cells moved 10 by 0.04 eV (10%, and 0.14 eV at most).", "doubts": ["Some of these results are doubtful; see the notes after them."], "host": {"name": "NiSi₂", "structure": "fluorite", "space_group": "Fm-3m (225)", "r²SCAN lattice constants, Å": [5.386, 5.386, 5.386], "r²SCAN bulk modulus, GPa": 161, "supercell": "192 sites, at least 15.23 Å from their images", "formation energy, eV per atom": {"r²SCAN": -0.35, "PBEsol": -0.45, "RPBE": -0.31, "optB86b-vdW": -0.33}, "r²SCAN mean Bader charges, e": {"Ni": -0.97, "Si": 0.49}, "r²SCAN chemical potentials, in eV from the pure elements'": {"Ni-rich (where Si vacancies cost nothing)": {"Ni": -0.71, "Si": -0.17}, "Si-rich": {"Ni": -1.05, "Si": 0.0}}}, "values": {"migration barrier, eV": {"r²SCAN": 1.48, "PBEsol": 1.35, "RPBE": 1.3, "optB86b-vdW": 1.28}, "vacancy's formation energy, eV": {"against pure Si": {"r²SCAN": 0.17, "PBEsol": 0.71, "RPBE": 0.59, "optB86b-vdW": 0.56}, "Ni-rich (where Si vacancies cost nothing)": {"r²SCAN": 0.0, "PBEsol": 0.03, "RPBE": 0.12, "optB86b-vdW": 0.07}, "Si-rich": {"r²SCAN": 0.17, "PBEsol": 0.71, "RPBE": 0.59, "optB86b-vdW": 0.56}}, "activation energy with equilibrium vacancies, eV": {"Ni-rich (where Si vacancies cost nothing)": {"r²SCAN": 1.48, "PBEsol": 1.35, "RPBE": 1.3, "optB86b-vdW": 1.28}, "Si-rich": {"r²SCAN": 1.48, "PBEsol": 1.58, "RPBE": 1.44, "optB86b-vdW": 1.39}}, "binding energy of the lowest pair, eV": {"r²SCAN": 0.49, "PBEsol": 0.48, "RPBE": 0.44, "optB86b-vdW": 0.45}, "activation energy at a fixed concentration of vacancies, eV": {"r²SCAN": 1.0, "PBEsol": 0.87, "RPBE": 0.85, "optB86b-vdW": 0.83}, "r²SCAN binding energy of a pair 4.66 Å apart, partly with the quicker settings, eV": -0.01, "the path's highest hop that moves the guest": {"in which": "the guest moves 2.11 Å", "its top over the lowest pair, eV": {"r²SCAN": 0.81, "PBEsol": 0.67, "RPBE": 0.61, "optB86b-vdW": 0.62}}, "directions": "That barrier is for travel in all three dimensions.", "agreement": "r²SCAN, PBEsol, RPBE and optB86b-vdW put the migration barrier from 1.28 to 1.48 eV, a spread of 14% of r²SCAN's value."}, "rates": {"about": "Each is log₁₀ of a rate in s⁻¹, as ν exp(−E/kT) with that functional's energy. ν is 6.4 THz, the frequency in a sine-shaped well of the limiting hop's r²SCAN height, length and mass. That leaves out the entropy and the number of equivalent hops, which can add two or more decades, and an error of 0.1 eV is 0.75 decades at 400 °C.", "one pair's passages over the highest saddle": {"100 °C": {"r²SCAN": -7.2, "PBEsol": -5.4, "RPBE": -4.7, "optB86b-vdW": -4.5}, "400 °C": {"r²SCAN": 1.7, "PBEsol": 2.7, "RPBE": 3.1, "optB86b-vdW": 3.2}, "800 °C": {"r²SCAN": 5.8, "PBEsol": 6.5, "RPBE": 6.7, "optB86b-vdW": 6.8}}}, "the lowest form, in r²SCAN": {"form": "The guest is on a site of Si, 0.29 Å from its centre. Empty site: Si (2.4 Å from the guest).", "guest's nearest atoms' distances, Å": {"Ni": [2.41, 2.41, 2.57, 2.57], "Si": [2.78, 2.78, 2.78, 2.78, 2.95]}, "guest's Bader charge, e": 0.6, "guest's Bader volume, Å³": 18.2, "guest's moment, μB": 0.0, "relaxation volume, Å³": 0.8, "atoms around the guest (x y z from it, Å)": "Ni 1.06 1.53 -1.53; Ni 1.06 -1.53 1.53; Ni -1.65 1.39 1.39; Ni -1.65 -1.39 -1.39; Si -0.28 2.76 -0.03; Si -0.28 0.03 -2.76; Si -0.28 -2.76 0.04; Si -0.28 -0.03 2.76; Si -2.95 0.00 0.00"}, "the highest saddle, in r²SCAN": {"on a hop in which": "an atom of Si moves 2.5 Å", "that atom's nearest atoms' distances, Å": {"Ni": [2.14, 2.15], "Si": [2.75, 2.76, 2.77]}, "guest's nearest atoms' distances, Å": {"Ni": [2.42, 2.43, 2.52, 2.54], "Si": [2.76, 2.77, 2.79, 2.8, 2.88, 3.1]}, "guest's Bader charge, e": 0.59, "guest's Bader volume, Å³": 17.6, "guest's moment, μB": 0.0, "relaxation volume, Å³": 3.7, "atoms around the guest (x y z from it, Å)": "Ni -1.60 1.47 1.07; Ni 1.52 -1.50 1.16; Ni 1.39 1.40 -1.57; Ni -1.39 -1.41 -1.59; Si 0.04 -2.76 -0.19; Si 2.76 -0.01 -0.18; Si -0.04 2.79 -0.14; Si -2.79 -0.01 -0.23; Si 0.00 0.00 -2.88; Si -0.30 1.34 2.77"}, "path": {"about": "Energies here are r²SCAN's with the quicker settings, over form A, which is the lowest with the final ones. These hops can be repeated without end, and each round advances the guest by 1.9 Å along [1 1 0] on average.", "forms": {"A": {"energy, eV": 0.0, "form": "The guest is on a site of Si, 0.29 Å from its centre. Empty site: Si (2.4 Å from the guest)."}, "B": {"energy, eV": 0.5, "form": "The guest is on a site of Si, 0.02 Å from its centre. Empty site: Si (3.8 Å from the guest)."}}, "hops": [{"from": "A", "to": "B", "in which": "an atom of Si moves 2.5 Å", "top, eV": 1.48}, {"from": "B", "to": "A", "in which": "an atom of Si moves 2.5 Å", "top, eV": 1.48}, {"from": "A", "to": "A", "in which": "the guest moves 2.11 Å", "top, eV": 0.81}]}, "notes_on_the_results": {"doubts": ["A host atom's hop limits the path, and atoms can take wrong sites well under its top. Cycles with two host atoms on wrong sites weren't tried, so the barrier is an upper bound."]}, "run_times": ["r²SCAN relaxation of the perfect supercell, in our DFT code (192 atoms): 103 s on 16 vCPUs (AMD EPYC).", "r²SCAN single points at the full cutoff, on the fine mesh with a search for lower electronic states, and on the coarse mesh, in our DFT code, 6 runs (191 to 192 atoms): 63 to 71 s each on one H100.", "single points in PBEsol, RPBE, optB86b-vdW, in our DFT code, 4 runs (191 to 192 atoms): 13 to 38 s each on one H100.", "relaxations of a reference crystal or molecule in each functional, in our DFT code, 8 runs (1 to 8 atoms): 6 to 29 s each on 8 vCPUs (AMD EPYC).", "a search for forms and paths with the learned potential PET-MAD-S 1.6, which only proposes structures (191 atoms): 1,457 s on 16 vCPUs (AMD EPYC).", "a stretch of the search for the lowest path, which is many r²SCAN relaxations and elastic bands, in our DFT code (191 atoms): 84 s on one H100.", "a search for single sites' forms with the learned potential PET-MAD-S 1.6, which only proposes structures, 2 runs (191 to 192 atoms): 155 to 417 s each on 8 vCPUs (AMD EPYC).", "r²SCAN relaxations of one site, in our DFT code, 2 runs (191 to 192 atoms): 158 to 251 s each on 8 vCPUs (AMD EPYC)."]}